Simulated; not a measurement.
{"formula": "K3Y2ScSe6", "space_group": "C2/m", "property": "Bader charges", "method": {"name": "r²SCAN+rVV10, with Bader's analysis of the density", "program": "our DFT code", "known_error": "In our tests on over 100 crystals, our DFT code's and VASP's mean charges of an element differed by 0.01 e in the median, and by about 0.3 e at most, in perchlorates, where our DFT code's match a calculation with all the electrons."}, "notes": ["A Bader charge is not an oxidation state: in a salt it's usually smaller, and in an alloy it also counts how the atoms share the space.", "Our own script averages the atoms' charges, and gives any maximum of the density on a bond between two like atoms of a non-metal or metalloid to those atoms.", "The remaining notes are on the crystal's structure and ground state.", "The gap in r²SCAN+rVV10 is typically 20 to 30% too narrow, by our tests."], "structure": {"cell": {"a": 7.122, "b": 12.336, "c": 7.907, "beta": 107.5}, "sites": [["K", "2a", 0, 0, 0], ["K", "4g", 0, 0.3306, 0], ["Y", "4h", 0, 0.1664, 0.5], ["Sc", "2d", 0, 0.5, 0.5], ["Se", "4i", 0.2469, 0, 0.7049], ["Se", "8j", 0.2288, 0.3392, 0.7041]], "relaxed_in": "r²SCAN+rVV10", "starting_structure": "a calculated one from the Alexandria database"}, "values": {"mean_charges_e": {"K": 0.79, "Y": 1.97, "Sc": 1.84, "Se": -1.36}, "mean_basin_volumes_Å3": {"K": 21.1, "Y": 15.2, "Sc": 11.1, "Se": 37.8}}, "ground_state": {"method": "r²SCAN+rVV10", "program": "our DFT code", "energy_above_hull_meV_per_atom": 7, "magnetic_order": "none"}, "run_times": {"this_property": ["Our DFT code, r²SCAN+rVV10 single point with Bader charges (12 atoms, 120 k-points): 15 s on 16 vCPUs (Intel Xeon)."]}}